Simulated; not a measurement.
{"material": "amorphous Ge₁₉Te₆₃Se₁₈", "family": "selector and phase-change alloys", "design": {"base": "Te", "second": "Ge", "second_percent": 19, "third": "Se", "third_percent": 18, "fourth": null, "fourth_percent": 0}, "nominal_atomic_percent": {"Ge": 19.0, "Se": 18.0, "Te": 63.0}, "method": "One cell of this glass, which learned potentials quenched from the melt and DFT then relaxed. One cell's values scatter about the glass's. The melts were cooled under a load, which was chosen to bring six trial glasses near their measured densities. So fast a quench leaves more disorder than a real glass has, and the composition may really crystallise or unmix. VASP then calculated the cells in r²SCAN+rVV10 at one k-point, without spin. A cell counts as relaxed if no force is over 0.15 eV/Å. A learned potential proposes how the ions follow a strain or a field, and directions in which it slides are pinned. That can leave one cell's modulus a fifth too high. The moduli are Voigt's averages, an upper bound. Neighbours are counted within 0.4 Å of the sum of their covalent radii but not across four-membered rings, and their means are over the atoms. The mean bond length averages each kind of bond's median. The formation energy is from the elements' crystals and molecules, whose runs had their own cutoff and k-meshes, with no correction. The electrons' responses are plain r²SCAN's. The spectrum is of independent electrons on a finer mesh, with the empty bands raised by HSE06's shift. Tauc's line is fitted where α is 100,000 to 400,000 per cm. The index is at 1550 nm, from that spectrum alone. The index leaves out the defects' absorption, below the Tauc gap or under 0.25 eV in r²SCAN. A nearly gapless cell's index can be a fifth from the others'.", "check_against_measurements": {"summary": "Against measurements on chalcogenide films and glasses, this method's mean error, and its root-mean-square error in a change, were: density 3% low and 4% (32 cases, and 1 with no value); Young's modulus 14% low and 20% (32 cases); index 7% high and 11% (18 cases); dielectric constant κ 4% high and 24% (8 cases, and 2 with no value); Tauc gap 22% low and 29% (27 cases). Over amorphous materials of all sorts, they were 1% high and 2% for 50 bond lengths, and 1% high and 13% for 53 coordination numbers. Between like materials the Tauc gap did no better than predicting no change. There were too few cases to judge dielectric constant κ. No formation energy or thermal conductivity was compared.", "properties": {"density": {"bar": "met", "least_change_taken_as_resolved": "10%"}, "Young's modulus": {"bar": "missed, with an error in a change of 20%, against a bar of 13% and 44% for predicting no change", "least_change_taken_as_resolved": "22%"}, "refractive index": {"bar": "missed, with an error in a change of 11%, against a bar of 3.5% and 22% for predicting no change", "least_change_taken_as_resolved": "13%"}, "mean bond length": {"bar": "missed, with an error in a change of 2.7% among films, against a bar of 2% and 22% for predicting no change", "least_change_taken_as_resolved": "4%"}, "mean coordination number": {"bar": "missed, with an error in a change of 13% (15% among films), against a bar of 10% and 69% for predicting no change", "least_change_taken_as_resolved": "17%"}}, "failed": {"Tauc gap, between like materials": "an error in a change of 29%, against a bar of 9% and 24% for predicting no change"}}, "atoms_in_the_cell": {"Ge": 19, "Se": 18, "Te": 63}, "density_g_per_cm3": 5.235, "youngs_modulus_gpa": 17.589, "mean_coordination": 2.46, "mean_bond_length_angstrom": 2.633, "formation_energy_ev_per_atom": 0.016, "refractive_index": 3.993, "tauc_gap_ev": 0.819, "bulk_modulus_gpa": 15.37, "shear_modulus_gpa": 6.717, "hse06_gap_between_levels_at_gamma_ev": 0.34, "failures": ["It gave no response to a field. Its gap in r²SCAN is under 0.25 eV, which is too narrow for a finite field."], "structure_from_the_learned_potential": {"cubic_cell_side_angstrom": 15.039, "positions_angstrom": {"Ge": [[2.013, 9.226, 7.285], [13.183, 1.25, 10.467], [3.732, 1.513, 4.071], [7.005, 4.938, 9.7], [4.361, 4.676, 4.692], [4.2, 13.093, 4.016], [13.426, 2.569, 7.114], [4.414, 10.981, 0.905], [10.753, 7.898, 1.655], [3.348, 6.027, 14.611], [4.355, 7.433, 2.132], [6.367, 1.586, 11.013], [10.169, 10.681, 14.697], [14.36, 12.627, 6.3], [8.907, 3.846, 12.518], [0.958, 14.673, 8.942], [13.317, 3.001, 3.602], [0.658, 11.202, 7.887], [13.32, 8.493, 8.213]], "Se": [[5.204, 5.513, 1.006], [2.645, 3.563, 3.459], [11.941, 1.962, 5.205], [5.735, 9.351, 2.04], [10.347, 8.905, 13.069], [5.201, 3.632, 10.648], [3.859, 4.21, 6.941], [5.299, 13.886, 5.911], [8.254, 5.891, 11.512], [14.088, 10.375, 9.467], [4.084, 7.034, 4.48], [2.403, 7.809, 0.836], [2.445, 14.654, 3.539], [3.086, 11.064, 4.454], [11.752, 1.635, 8.659], [7.675, 3.553, 14.525], [9.549, 9.935, 1.808], [8.714, 1.95, 11.065]], "Te": [[8.135, 5.416, 6.301], [4.421, 10.035, 6.867], [9.9, 1.993, 2.615], [5.012, 9.258, 9.646], [2.426, 0.091, 14.79], [13.27, 8.573, 1.808], [13.525, 0.785, 0.219], [1.931, 11.194, 1.726], [4.433, 1.652, 6.621], [14.43, 12.225, 3.748], [12.618, 5.399, 6.424], [6.964, 11.283, 9.623], [9.414, 10.193, 9.077], [6.063, 0.26, 13.243], [11.464, 14.113, 0.988], [6.519, 6.975, 8.103], [14.914, 6.285, 8.144], [10.99, 11.487, 11.175], [11.318, 7.42, 9.483], [5.942, 14.766, 9.216], [8.659, 3.508, 8.277], [5.738, 13.027, 1.835], [14.194, 6.333, 13.376], [9.421, 9.803, 5.847], [0.15, 2.814, 11.203], [0.124, 0.058, 6.541], [9.973, 6.294, 3.534], [8.93, 1.392, 0.111], [14.19, 13.919, 10.624], [5.878, 1.447, 2.575], [2.11, 7.787, 9.437], [9.306, 13.411, 12.048], [7.914, 8.033, 4.339], [14.239, 6.094, 1.259], [9.885, 6.802, 14.508], [0.836, 8.054, 5.245], [6.113, 8.49, 13.216], [14.763, 4.792, 4.772], [6.777, 3.779, 4.018], [12.489, 11.879, 14.651], [13.9, 8.933, 12.725], [8.106, 12.173, 14.221], [14.926, 1.285, 2.536], [2.093, 1.935, 9.402], [3.706, 14.162, 12.469], [7.371, 11.835, 5.737], [13.398, 9.272, 5.717], [11.488, 3.935, 12.951], [1.726, 4.075, 14.131], [1.546, 9.769, 12.61], [11.78, 4.113, 1.8], [8.691, 0.839, 6.207], [1.045, 11.963, 14.169], [11.801, 12.452, 6.877], [11.646, 12.997, 4.101], [8.695, 13.783, 4.253], [11.68, 1.176, 12.563], [13.196, 5.355, 10.242], [8.604, 14.449, 8.518], [3.74, 2.38, 0.185], [4.209, 6.778, 12.293], [2.536, 12.63, 8.987], [4.663, 10.85, 13.296]]}}, "structure_relaxed_by_dft": {"cubic_cell_side_angstrom": 15.094, "positions_angstrom": {"Ge": [[1.985, 9.32, 7.237], [13.372, 1.321, 10.656], [3.776, 1.427, 4.089], [7.272, 4.915, 9.559], [4.169, 4.616, 4.712], [4.327, 13.043, 4.047], [13.37, 2.507, 7.359], [4.493, 10.882, 0.879], [10.721, 7.948, 1.514], [3.073, 5.824, 14.713], [4.219, 7.323, 2.107], [6.448, 1.606, 10.982], [10.186, 10.826, 14.768], [14.515, 13.07, 6.498], [8.894, 3.851, 12.545], [1.217, 14.783, 9.255], [13.275, 3.062, 3.814], [0.611, 11.327, 7.872], [12.966, 8.941, 8.141]], "Se": [[4.961, 5.332, 1.019], [2.564, 3.379, 3.423], [11.771, 2.203, 5.416], [5.693, 9.178, 2.054], [10.38, 9.175, 13.022], [5.385, 3.582, 10.211], [3.632, 4.092, 6.929], [5.478, 13.906, 5.872], [8.203, 5.897, 11.552], [14.136, 10.549, 9.539], [3.952, 6.972, 4.472], [2.284, 7.756, 0.786], [2.596, 14.597, 3.417], [3.181, 11.039, 4.487], [11.909, 1.188, 8.811], [7.608, 3.487, 14.526], [9.555, 10.004, 1.805], [8.821, 1.904, 11.133]], "Te": [[8.735, 5.402, 6.361], [4.459, 10.02, 6.839], [9.954, 1.97, 2.625], [4.908, 8.779, 9.535], [2.334, 14.884, 14.436], [13.213, 8.647, 1.659], [13.68, 0.765, 0.564], [1.999, 11.141, 1.686], [4.457, 1.59, 6.607], [14.588, 12.433, 3.963], [12.509, 6.132, 5.86], [7.186, 10.676, 10.1], [9.703, 10.56, 9.042], [6.053, 0.524, 13.375], [11.439, 14.203, 1.039], [6.718, 6.856, 7.874], [14.196, 6.489, 8.104], [11.163, 11.858, 11.24], [10.959, 7.946, 9.612], [5.905, 14.617, 9.458], [9.189, 3.562, 8.407], [5.853, 12.9, 1.859], [14.363, 6.277, 13.487], [9.549, 9.746, 5.748], [0.034, 3.278, 10.373], [0.36, 0.423, 6.846], [9.942, 6.208, 3.295], [8.992, 1.385, 0.12], [14.491, 14.101, 10.959], [5.952, 1.62, 2.606], [2.167, 7.732, 9.274], [9.269, 13.595, 12.097], [7.959, 7.955, 4.375], [14.246, 6.138, 1.282], [9.787, 7.037, 14.362], [0.793, 8.389, 5.104], [5.927, 8.047, 13.383], [14.78, 4.962, 4.723], [6.674, 3.91, 3.999], [12.515, 12.004, 14.749], [14.12, 8.828, 12.607], [8.281, 12.553, 14.495], [14.842, 1.13, 3.002], [2.444, 1.729, 10.218], [4.086, 13.953, 12.443], [7.568, 11.809, 5.76], [13.644, 9.977, 5.617], [11.455, 4.09, 13.043], [1.39, 3.824, 14.452], [1.666, 9.711, 12.503], [11.887, 4.016, 1.781], [8.761, 0.863, 6.492], [1.113, 11.839, 14.182], [11.922, 12.647, 6.938], [11.671, 13.267, 4.159], [8.793, 13.923, 4.374], [11.881, 1.354, 12.781], [12.635, 5.304, 10.114], [8.56, 14.341, 8.643], [3.634, 2.196, 14.955], [3.979, 6.444, 12.361], [2.641, 12.666, 8.953], [4.89, 10.598, 13.348]]}}, "run_times": ["melt and quench on a learned NEP in LAMMPS, and an anneal on PET-MAD-S 1.6, 6 runs (100 atoms): 673 to 1,241 s each on 4 vCPUs (AMD EPYC, Intel Xeon).", "r²SCAN+rVV10 relaxation in VASP, 6 runs (100 atoms): 994 to 2,488 s each on 16 vCPUs (AMD EPYC, Intel Xeon).", "r²SCAN response to a field in VASP, 2 runs (100 atoms): 2,287 to 7,754 s each on 16 vCPUs (Intel Xeon).", "r²SCAN+rVV10 force constants in VASP, 2 runs (100 atoms): 720 to 729 s each on 16 vCPUs (AMD EPYC).", "r²SCAN+rVV10 elastic constants in VASP, 6 runs (100 atoms): 1,198 to 2,299 s each on 16 vCPUs (AMD EPYC, Intel Xeon).", "HSE06 levels in VASP, 4 runs (100 atoms): 135 to 316 s each on 16 vCPUs (AMD EPYC, Intel Xeon).", "r²SCAN optical spectrum in VASP, 4 runs (100 atoms): 642 to 1,200 s each on 16 vCPUs (AMD EPYC, Intel Xeon).", "r²SCAN response to a field in VASP, with no result, 2 runs: 125 to 9,834 s each on 16 vCPUs (AMD EPYC, Intel Xeon)."]}